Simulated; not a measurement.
{"formula": "C2H8NO3P", "space_group": "P2_12_12_1", "property": "band gap under pressure", "method": {"name": "r²SCAN+rVV10, from cells of slightly less and more volume with the shape and atoms relaxed, at 0 K", "program": "dft", "known_error": "In our tests of r²SCAN on nine mostly stiff crystals without moments, the gap's dE/d ln V was on average 1.0 eV from the measured one and its dE/dP 7 meV per GPa, though a soft crystal's error per GPa can be many times that."}, "notes": ["Its molecules, chains or layers are only weakly bound to one another, so the modulus, and any slope per GPa, is rough.", "The remaining notes are on the crystal's structure and ground state.", "In a crystal of molecules, the gap in r²SCAN+rVV10 was typically 35 to 45% narrower than by G₀W₀ in our tests."], "values": {"gap_slope_with_pressure_meV_per_GPa": 148, "gap_slope_with_log_volume_eV": -3.09, "least_direct_gap_slope_with_log_volume_eV": -3.43, "hydrostatic_bulk_modulus_GPa": 20.9}, "structure": {"cell": {"a": 4.787, "b": 10.084, "c": 10.487}, "sites": [["C", "4a", 0.1228, 0.1979, 0.3503], ["C", "4a", 0.2382, 0.2147, 0.2164], ["H", "4a", 0.0314, 0.5106, 0.8664], ["H", "4a", 0.0265, 0.8477, 0.3875], ["H", "4a", 0.0334, 0.7883, 0.7184], ["H", "4a", 0.1047, 0.705, 0.1491], ["H", "4a", 0.1578, 0.4188, 0.2312], ["H", "4a", 0.1836, 0.1012, 0.3877], ["H", "4a", 0.206, 0.2737, 0.4142], ["H", "4a", 0.177, 0.6292, 0.5969], ["P", "4a", 0.1273, 0.0814, 0.1086], ["O", "4a", 0.1617, 0.1287, 0.9732], ["O", "4a", 0.1624, 0.5371, 0.3545], ["O", "4a", 0.1696, 0.0368, 0.6434], ["N", "4a", 0.1642, 0.3466, 0.1603]], "relaxed_in": "r²SCAN+rVV10", "starting_structure": "a measured one from the Crystallography Open Database"}, "ground_state": {"method": "r²SCAN+rVV10", "program": "dft", "energy_above_hull_meV_per_atom": 70, "band_gap_eV": 6.32, "magnetic_order": "none"}, "notes_on_the_results": {"notes": ["With 2% less and more volume (steps of 0.02 in ln V), and the shape and atoms relaxed, the pressure changes by +0.44 and −0.39 GPa, which is a bulk modulus of 20.9 GPa. Each 1% of volume changes a by 0.22%, b by 0.55% and c by 0.23%.", "The r²SCAN+rVV10 gap changes by +62 meV when squeezed and by −61 meV when stretched, so dE/d ln V is −3.09 eV and dE/dP is 148.2 meV per GPa.", "The least direct gap changes by +67 meV when squeezed and by −70 meV when stretched, so its dE/d ln V is −3.43 eV and its dE/dP is 164.5 meV per GPa."]}, "run_times": {"this_property": ["r²SCAN+rVV10 relaxation in a fixed cell, 8 runs (60 atoms, 84 k-points): from 45 s (2 steps) to 1.8 min (5 steps) on 16 vCPUs (Intel Xeon), summing to 10 min.", "r²SCAN+rVV10 single point with band energies, 3 runs (60 atoms, 24 k-points): from 22 s (bands at 15 k-points) to 27 s (bands at 25 k-points) on 16 vCPUs (Intel Xeon), summing to 72 s.", "Together these used 3.0 vCPU-hours."]}}